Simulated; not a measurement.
{"formula": "Sc2TeO6", "space_group": "P321", "property": "Seebeck coefficient against doping and temperature", "of": {"carriers": "electrons"}, "method": {"name": "Boltzmann equation at a constant relaxation time, on HSE06's bands with spin–orbit coupling, as our own script fitted them to its levels and r²SCAN's", "program": "The DFT code and BoltzTraP2 26.3.1", "known_error": "In our only tests with gaps over 1 eV in r²SCAN, on three oxides and TiCoSb, whose gaps reach 2.2 eV, it fell short of all 14 measured coefficients, typically by a third."}, "notes": ["BoltzTraP2 interpolated the bands from 49 k-points that symmetry leaves distinct, and misses further points near the edges by about 2 meV.", "Each mass is that of one parabolic band with as many electrons and the same conductivity or Seebeck coefficient.", "The values without an axis are for grains of all orientations side by side.", "While one sign of carrier conducts, the coefficient depends on how the relaxation time changes with energy, and not on its length. The second set of values has scattering in proportion to the density of states, which in doped crystals missed measurements by more, nearly always falling short, and sometimes had the wrong sign.", "The highest power factor is sought among the dopings of 10¹⁷ to 10²¹ per cm³ that give the coefficient the carriers' own sign, and leave the Fermi level within 0.5 eV of the gap.", "Doping only moves the Fermi level in the static crystal's bands, which is crude at 10²¹ per cm³. Phonon drag and polarons are left out, and whether the crystal can be so doped or so heated isn't calculated.", "The remaining notes are on the crystal's structure and ground state.", "The gap in r²SCAN is typically 20 to 30% too narrow, by our tests."], "structure": {"cell": {"a": 8.762, "c": 4.81}, "sites": [["Sc", "3e", 0.3708, 0, 0], ["Sc", "3f", 0.7064, 0, 0.5], ["Te", "1a", 0, 0, 0], ["Te", "2d", "1/3", "2/3", 0.4972], ["O", "6g", 0.0904, 0.2098, 0.2192], ["O", "6g", 0.1244, 0.5806, 0.2735], ["O", "6g", 0.2226, 0.4562, 0.7206]], "relaxed_in": "r²SCAN", "starting_structure": "a calculated one from the Materials Project"}, "values": {"net_doping_per_cm3": [1e+18, 1e+19, 1e+20, 1e+21], "seebeck_coefficient_microvolt_per_K": {"300 K": [-481, -286, -115, -32], "600 K": [-574, -376, -189, -64], "900 K": [-631, -433, -242, -92]}, "seebeck_coefficient_with_scattering_by_density_of_states_microvolt_per_K": {"300 K": [-428, -236, -78, 2], "600 K": [-518, -321, -138, -5], "900 K": [-568, -371, -180, -21]}, "seebeck_coefficient_by_axis_microvolt_per_K": {"a": {"300 K": [-481, -286, -115, -32], "600 K": [-574, -377, -190, -62], "900 K": [-630, -432, -241, -86]}, "c": {"300 K": [-480, -285, -114, -34], "600 K": [-572, -375, -188, -74], "900 K": [-634, -436, -246, -111]}}, "conductivity_over_relaxation_time_1e18_per_ohm_m_s": {"300 K": [0.031, 0.31, 3.0, 23], "600 K": [0.029, 0.29, 2.8, 22], "900 K": [0.026, 0.26, 2.6, 20]}, "conductivity_over_relaxation_time_by_axis_1e18_per_ohm_m_s": {"a": {"300 K": [0.036, 0.36, 3.5, 27], "600 K": [0.034, 0.34, 3.3, 26], "900 K": [0.031, 0.31, 3.0, 23]}, "c": {"300 K": [0.02, 0.2, 1.9, 14], "600 K": [0.018, 0.18, 1.8, 14], "900 K": [0.017, 0.17, 1.6, 13]}}, "fermi_level_above_the_conduction_band_bottom_eV": {"300 K": [-0.08, -0.02, 0.08, 0.34], "600 K": [-0.22, -0.1, 0.05, 0.32], "900 K": [-0.38, -0.2, 0.0, 0.29]}, "conductivity_mass_in_electron_masses": {"300 K": [0.91, 0.91, 0.95, 1.2], "600 K": [0.97, 0.98, 1.0, 1.3], "900 K": [1.1, 1.1, 1.1, 1.4]}, "seebeck_mass_in_electron_masses": {"300 K": [0.91, 0.91, 0.92, 1.1], "600 K": [0.93, 0.93, 0.94, 1.1], "900 K": [0.97, 0.97, 0.98, 1.1]}, "highest_power_factor_over_relaxation_time_1e10_W_per_m_K2_s": {"300 K": 4.0, "600 K": 11, "900 K": 19}, "doping_at_that_power_factor_per_cm3": {"300 K": 7e+19, "600 K": 2e+20, "900 K": 4e+20}, "seebeck_coefficient_at_that_power_factor_microvolt_per_K": {"300 K": -137, "600 K": -134, "900 K": -142}, "gap_of_these_bands_eV": 4.97}, "ground_state": {"method": "r²SCAN", "program": "dft", "energy_above_hull_meV_per_atom": 0, "magnetic_order": "none"}, "notes_on_the_results": {"notes": ["The bands are r²SCAN's, corrected by a fit to HSE06's own levels at 36 k-points. Near the edges the fit misses a point that is left out of it by about 2 meV, on average.", "The bands have a gap of 4.97 eV, against a gap of 3.73 eV in r²SCAN with spin–orbit coupling.", "Within 0.3 eV of their bottom, the conduction bands have minima at Γ (one valley)."]}, "run_times": {"this_property": ["r²SCAN+SOC single point with band energies, 3 runs (27 atoms, 36 k-points): from 26 s (bands at 6 k-points) to 73 s (bands at 62 k-points) on 16 vCPUs (AMD EPYC), summing to 2.4 min.", "Gaussian-process model of a hybrid's correction to the bands, 3 runs: 1 to 2 s each on 4 vCPUs (AMD EPYC), summing to 4 s.", "HSE06+SOC single point with band energies, 5 runs (27 atoms, 16 k-points, bands at 6 k-points, light settings): 2.9 to 3.6 min each on 32 vCPUs (AMD EPYC), summing to 16 min.", "BoltzTraP2, band interpolation and Boltzmann transport (27 atoms, 38 bands, 49 irreducible k-points): 8 s on 4 vCPUs (AMD EPYC).", "BoltzTraP2, band interpolation and search for valleys (27 atoms, 38 bands, 49 irreducible k-points): 3 s on 4 vCPUs (AMD EPYC).", "Together these used 9.2 vCPU-hours."]}}